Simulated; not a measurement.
{"formula": "K4Nb6O17", "space_group": "Pna2_1", "property": "formation and cohesive energy", "units": {"formation energy": "eV per atom", "cohesive energy": "eV per atom"}, "notes": ["These energies are for 0 K, without zero-point motion, and without spin–orbit coupling unless their method names it.", "The starting structure is a measured one from the Crystallography Open Database, with 108 atoms in the primitive cell.", "A method without structure_from relaxed the crystal itself. Its time sums all of its runs on this crystal, with any search of magnetic orders. A method with structure_from starts from that ground state, whose runs its time leaves out, and so does one with relaxed_again_from, which then relaxes the crystal by its own method. Runs on elements and free atoms, which many crystals share, are mostly left out too. Machines differ, so like runs' times can differ severalfold. K-points are counted before symmetry."], "calculated": {"the local density approximation": [{"method": "LDA", "program": "our DFT code", "notes": ["Its PAW files were made for PBE, and in tests two programs' LDA formation energies typically differed by 0.01 eV per atom, and by 0.02 in oxides."], "values": {"formation energy": -2.87}, "vCPU_hours": 2.9, "longest_run": "Our DFT code, LDA relaxation (108 atoms, 12 k-points, 12 steps): 2.9 min on 16 vCPUs (AMD EPYC)"}], "GGAs": [{"method": "BLYP", "program": "our DFT code", "values": {"formation energy": -2.747}, "vCPU_hours": 6.0, "longest_run": "Our DFT code, BLYP relaxation (108 atoms, 12 k-points, 14 steps): 6.0 min on 16 vCPUs (AMD EPYC)"}, {"method": "PBE", "program": "VASP 6.6.1", "values": {"formation energy": -2.593}}, {"method": "PBE", "program": "our DFT code", "values": {"formation energy": -2.589}, "vCPU_hours": 4.0, "longest_run": "Our DFT code, PBE single point (108 atoms, 12 k-points, spin-polarised): 3.9 min on 16 vCPUs (Intel Xeon)"}, {"method": "PBEsol", "program": "our DFT code", "values": {"formation energy": -2.631}, "vCPU_hours": 4.9, "longest_run": "Our DFT code, PBEsol single point with band energies (108 atoms, 12 k-points, bands at 26 k-points): 9.2 min on 16 vCPUs (Intel Xeon)"}, {"method": "PBEsol", "program": "VASP 6.6.1", "values": {"formation energy": -2.639}}, {"method": "revPBE", "program": "our DFT code", "values": {"formation energy": -2.464}, "vCPU_hours": 6.8, "longest_run": "Our DFT code, revPBE single point (108 atoms, 12 k-points, spin-polarised): 6.4 min on 16 vCPUs (Intel Xeon)"}, {"method": "RPBE", "program": "our DFT code", "values": {"formation energy": -2.461}, "vCPU_hours": 5.7, "longest_run": "Our DFT code, RPBE relaxation (108 atoms, 24 k-points, 2 steps): 7.9 min on 16 vCPUs (Intel Xeon)"}], "GGAs with dispersion forces": [{"method": "optB86b-vdW", "program": "VASP 6.6.1", "values": {"formation energy": -2.741}}, {"method": "optB88-vdW", "program": "VASP 6.6.1", "values": {"formation energy": -2.834}}, {"method": "PBE+D3", "program": "our DFT code", "values": {"formation energy": -2.594}, "vCPU_hours": 5.3, "longest_run": "Our DFT code, PBE+D3 single point with band energies (108 atoms, 12 k-points, bands at 37 k-points): 5.7 min on 16 vCPUs (Intel Xeon)"}, {"method": "rev-vdW-DF2", "program": "VASP 6.6.1", "values": {"formation energy": -2.727}}, {"method": "revPBE+D3", "program": "our DFT code", "values": {"formation energy": -2.48}, "vCPU_hours": 5.9, "longest_run": "Our DFT code, revPBE+D3 single point with band energies (108 atoms, 12 k-points, bands at 16 k-points): 7.5 min on 16 vCPUs (Intel Xeon)"}, {"method": "rVV10", "program": "VASP 6.6.1", "values": {"formation energy": -2.767}}, {"method": "vdW-DF3-opt2", "program": "VASP 6.6.1", "values": {"formation energy": -2.759}}], "meta-GGAs": [{"method": "LAK", "program": "VASP 6.6.1", "values": {"formation energy": -2.871}}, {"method": "MS2", "program": "VASP 6.6.1", "values": {"formation energy": -2.643}}, {"method": "r²SCAN", "program": "our DFT code", "values": {"formation energy": -2.807, "cohesive energy": 6.15}, "vCPU_hours": 3.2, "longest_run": "Our DFT code, r²SCAN relaxation (108 atoms, 12 k-points, 11 steps): 3.0 min on 16 vCPUs (AMD EPYC)"}, {"method": "r²SCAN", "program": "VASP 6.6.1", "values": {"formation energy": -2.818, "cohesive energy": 6.13}}, {"method": "r²SCAN+D3", "program": "our DFT code", "values": {"formation energy": -2.812}, "vCPU_hours": 6.2, "longest_run": "Our DFT code, r²SCAN+D3 relaxation (108 atoms, 12 k-points, 13 steps): 5.8 min on 16 vCPUs (AMD EPYC)"}, {"method": "r²SCAN+D4", "program": "our DFT code", "values": {"formation energy": -2.837}, "vCPU_hours": 5.0, "longest_run": "Our DFT code, r²SCAN+D4 single point with band energies (108 atoms, 12 k-points, bands at 17 k-points): 4.2 min on 16 vCPUs (Intel Xeon)"}, {"method": "r²SCAN+rVV10", "program": "our DFT code", "values": {"formation energy": -2.835, "cohesive energy": 6.27}, "vCPU_hours": 5.6, "longest_run": "Our DFT code, r²SCAN+rVV10 single point with band energies (108 atoms, 12 k-points, bands at 26 k-points): 4.2 min on 16 vCPUs (AMD EPYC)"}], "hybrid functionals": [{"method": "B3LYP", "program": "our DFT code", "values": {"formation energy": -2.857}, "vCPU_hours": 12, "longest_run": "Our DFT code, B3LYP relaxation (108 atoms, 4 k-points, 10 steps): 12 min on 32 vCPUs (AMD EPYC)"}, {"method": "HSE06", "program": "our DFT code", "values": {"formation energy": -2.667}, "vCPU_hours": 8.5, "longest_run": "Our DFT code, HSE06 relaxation (108 atoms, 4 k-points, 9 steps): 6.6 min on 32 vCPUs (AMD EPYC)"}, {"method": "HSE06+D3", "program": "our DFT code", "values": {"formation energy": -2.643}, "vCPU_hours": 15, "longest_run": "Our DFT code, HSE06+D3 relaxation (108 atoms, 4 k-points, 13 steps): 11 min on 32 vCPUs (Intel Xeon)"}, {"method": "HSEsol", "program": "our DFT code", "values": {"formation energy": -2.718}, "vCPU_hours": 357, "longest_run": "Our DFT code, HSEsol single point with band energies, unfinished (108 atoms, 9 k-points, bands at 1 k-point): 10 h on 32 vCPUs (Intel Xeon)"}, {"method": "PBE0", "program": "our DFT code", "values": {"formation energy": -2.688}, "vCPU_hours": 10, "longest_run": "Our DFT code, PBE0 relaxation (108 atoms, 4 k-points, 8 steps): 7.7 min on 32 vCPUs (Intel Xeon)"}, {"method": "r²SCAN0", "program": "our DFT code", "values": {"formation energy": -2.834}, "vCPU_hours": 8.9, "longest_run": "Our DFT code, r²SCAN0 relaxation (108 atoms, 4 k-points, 9 steps): 7.7 min on 32 vCPUs (AMD EPYC)"}, {"method": "r²SCANh", "program": "our DFT code", "values": {"formation energy": -2.817}, "vCPU_hours": 9.8, "longest_run": "Our DFT code, r²SCANh relaxation (108 atoms, 4 k-points, 11 steps): 8.9 min on 32 vCPUs (Intel Xeon)"}]}, "without_a_value": [{"methods": ["HSE06 in VASP"], "why": "Our set-up doesn't run it: That cell is over our size limit for HSE06, which counts the cell's volume and its electrons."}, {"methods": ["AM05 in VASP", "BEEF-vdW in VASP", "vdW-DF2 in VASP", "vdW-DF-cx in VASP", "revTPSS in VASP", "SCAN in VASP"], "why": "It gave no result. It was stopped before it finished."}, {"methods": ["r²SCAN in ABINIT"], "why": "It gave no result. The electrons did not reach self-consistency."}, {"methods": ["r²SCAN-L in VASP"], "why": "Our set-up doesn't run it."}, {"methods": ["OFR2 in VASP"], "why": "Our set-up doesn't run it."}], "notes_on_the_results": {"notes_on_several_methods": [{"methods": "all", "note": "Its relaxed structure has space group Pnma."}]}}